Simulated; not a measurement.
{"formula": "CaZnF4", "space_group": "I4_1/a", "property": "effective masses", "method": {"name": "r²SCAN without spin–orbit coupling or phonons, as the bare bands' conductivity masses, averaged over each edge's carriers at 300 K", "program": "The DFT code and BoltzTraP2 26.3.1"}, "notes": ["A carrier's mass is the harmonic mean over directions.", "The distance to the next band is the least at one k-point, among the states within 0.1 eV of the edge.", "The remaining notes are on the crystal's structure and ground state.", "The gap of a halide in r²SCAN is typically 25 to 35% too narrow, by our tests."], "caution": "Some of these results are doubtful; see the notes after them.", "structure": {"origin_choice": 2, "cell": {"a": 5.257, "c": 10.987}, "sites": [["Ca", "4a", 0, 0.25, 0.125], ["Zn", "4b", 0, 0.25, 0.625], ["F", "16f", 0.1794, 0.0096, 0.2857]], "relaxed_in": "r²SCAN", "starting_structure": "a measured one from the Crystallography Open Database"}, "values": {"electron_mass_mₑ": 0.58, "electron_masses_by_direction_mₑ": {"in the ab plane": 0.57, "along c": 0.6}, "electron_density_of_states_mass_mₑ": 0.58, "effective_density_of_conduction_states_at_300_K_per_cm3": 1.1e+19, "conduction_bottom_at": "Γ", "distance_to_the_next_conduction_band_eV": 3.3, "hole_mass_mₑ": 12, "hole_masses_by_direction_mₑ": {"in the ab plane": 10, "along c": 16}, "hole_density_of_states_mass_mₑ": 22, "effective_density_of_valence_states_at_300_K_per_cm3": 2.5e+21, "valence_top_at": "Γ", "distance_to_the_next_valence_band_eV": 0.0}, "ground_state": {"method": "r²SCAN", "program": "dft", "energy_above_hull_meV_per_atom": 13, "magnetic_order": "none"}, "notes_on_the_results": {"notes": ["The remaining notes are on the crystal's structure and ground state.", "Learned potentials relaxed some other structures of this formula and put them higher, and DFT didn't calculate them, so one may still be lower."], "on_the_method": {"known_error": "We have no test on bands as narrow as its holes', whose masses depend strongly on the functional, and whose real carriers often hop as small polarons, while in our tests the electrons' masses of 12 semiconductors were 8% off HSE06's."}}, "run_times": {"this_property": ["r²SCAN single point with band energies, 2 runs (12 atoms, 75 k-points): 5 s (bands at 67 k-points) and 5 s (bands at 75 k-points) on 4 vCPUs (AMD EPYC).", "r²SCAN single point with band energies, 3 runs (12 atoms, 75 k-points): from 7 s to 11 s (both of those: bands at 320 k-points) on 16 vCPUs, summing to 28 s.", "BoltzTraP2, band interpolation and Boltzmann transport (12 atoms, 6 bands, 397 irreducible k-points): 7 s on 4 vCPUs (AMD EPYC).", "Together these used 8.6 vCPU-minutes."]}}